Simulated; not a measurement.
{"formula": "Ni2MnO2(BO3)", "space_group": "Pbam", "property": "band gap", "method": {"name": "HSE06, without phonons or spin–orbit coupling", "program": "dft", "known_error": "In our tests on 44 magnetic insulators of 3d metals, HSE06 missed the measured gap, mostly an edge of absorption, by 0.7 eV on average, and was usually too wide."}, "notes": ["Whether the gap is direct is judged in the zone of the magnetic cell, which is twice as large as the crystal's primitive cell and folds its bands.", "Excitations within a partly filled d shell can absorb light far below this gap.", "The remaining notes are on the crystal's structure and ground state.", "r²SCAN+U can choose the wrong magnetic order, or give one to a crystal that really has none."], "caution": "The crystal's structure or ground state is in some doubt; see the notes after the results.", "structure": {"cell": {"a": 9.125, "b": 12.58, "c": 2.946}, "sites": [["Ni", "2a", 0, 0, 0], ["Ni", "2d", 0, 0.5, 0.5], ["Ni", "4g", 0.004, 0.2805, 0], ["Mn", "4h", 0.2412, 0.1153, 0.5], ["B", "4h", 0.2208, 0.8612, 0.5], ["O", "4g", 0.1109, 0.1429, 0], ["O", "4g", 0.1179, 0.58, 0], ["O", "4h", 0.1269, 0.3605, 0.5], ["O", "4h", 0.1446, 0.7667, 0.5], ["O", "4h", 0.1463, 0.956, 0.5]], "relaxed_in": "r²SCAN+U (U = 2.4 eV on Ni and 1.7 eV on Mn)", "starting_structure": "a guess, made by putting other elements into another crystal's structure, and relaxing or resizing it with learned potentials"}, "values": {"band_gap_eV": 2.72, "gap_type": "direct", "least_direct_gap_eV": 2.72, "sizes_of_the_largest_moments_within_atomic_spheres_μB": {"Mn": 3.37, "Ni": 1.72}}, "ground_state": {"method": "r²SCAN+U", "program": "dft", "energy_above_hull_meV_per_atom": 0, "band_gap_eV": 1.25, "magnetic_order": "antiferromagnetic"}, "notes_on_the_results": {"notes": ["The remaining notes are on the crystal's structure and ground state.", "In rougher runs, whose k-points may differ, another magnetic order lies only 1.7 meV per Ni or Mn atom above the one that is given, and has a gap in r²SCAN+U that is about 0.4 eV narrower.", "In its magnetic order, a distortion shifts atoms by up to 0.01 Å, which is averaged out in the structure that is given."]}, "run_times": {"this_property": ["HSE06 single point with band energies (72 atoms, 8 k-points, bands at 1 k-point, spin-polarised): 79 s on 32 vCPUs (AMD EPYC)."]}}